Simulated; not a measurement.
{"formula": "Pd3CuTe", "space_group": "P2_1/m", "property": "orbital make-up of the electronic states", "method": {"name": "r²SCAN, with Löwdin's projections of the states", "program": "our DFT code", "known_error": "In our tests on 61 crystals, our DFT code and VASP agreed within 0.05 eV on a centre and 1 point on a share nine times in ten, but another choice of orbitals often changes a share by 10 to 60% of itself, and typically moves a centre by 0.1 eV, or by 0.3 for an early metal's d and 0.7 for a metal's p."}, "notes": ["Our DFT code projects the states on free atoms' orbitals, made orthogonal by Löwdin's method, and our own script averages over energy, so counts and shares are approximate.", "A shell's centre is the mean energy of the middle 80% of its filled states, over all its element's atoms, and its marks are the means around their 10% and 90% points. Its count includes its share of the bonds, so a formally empty shell has one too.", "Energies are from the Fermi level, and states are counted down to −12 eV, or −17 for Te 5s and Te 5p. A shell may have gaps between its marks, so its centre is a mean and needn't be a level. Weight in a distant band can pull a mark far out, and the centre too.", "Densities of states are of both spins, and are converged to about 5%, except beside narrow peaks and in dips. Those at the Fermi level are averaged over about 0.1 eV, so beside a steep edge they take in its tail.", "The rest of the states lies in shells that aren't named, such as most elements' outer s, or in no orbital, as between the atoms. Most metals' empty p shells aren't projected on, so their neighbours' counts and shares take in part of that weight.", "These states are calculated without spin–orbit coupling, which would split Te 5p."], "values": {"filled_shells": {"Pd 4d": {"electrons_per_atom": 9.4, "centre_eV": -2.86, "lower_mark_eV": -4.9, "upper_mark_eV": -1.2}, "Cu 3d": {"electrons_per_atom": 9.8, "centre_eV": -2.42, "lower_mark_eV": -3.9, "upper_mark_eV": -1.3}, "Te 5s": {"electrons_per_atom": 1.8, "centre_eV": -12.48, "lower_mark_eV": -13.5, "upper_mark_eV": -3.4}, "Te 5p": {"electrons_per_atom": 4.0, "centre_eV": -5.24, "lower_mark_eV": -7.0, "upper_mark_eV": -1.0}}, "states_at_the_fermi_level_per_eV_per_atom": 0.44, "mean_states_per_eV_per_atom_in_ranges_from_the_fermi_level": {"−1.5 to 0 eV": 1.01, "−0.3 to 0 eV": 0.47, "0 to 0.3 eV": 0.42, "0 to 1.5 eV": 0.35}, "shares_at_the_fermi_level_percent": {"Pd 4d": 44, "Te 5p": 25, "Cu 3d": 7, "Te 5s": 3, "the rest": 20}, "states_at_the_fermi_level_per_eV_per_atom_of_its_element": {"Pd 4d": 0.33, "Cu 3d": 0.15, "Te 5s": 0.077, "Te 5p": 0.55}}, "structure": {"cell": {"a": 5.207, "b": 4.389, "c": 7.399, "beta": 110.1}, "sites": [["Pd", "2e", 0.1628, 0.25, 0.4848], ["Pd", "2e", 0.3161, 0.25, 0.9125], ["Pd", "2e", 0.7354, 0.25, 0.7282], ["Cu", "2e", 0.9723, 0.25, 0.0986], ["Te", "2e", 0.606, 0.25, 0.2969]], "relaxed_in": "r²SCAN", "starting_structure": "a calculated one from the Alexandria database"}, "ground_state": {"method": "r²SCAN", "program": "our DFT code", "energy_above_hull_meV_per_atom": 79, "magnetic_order": "none"}, "notes_on_the_results": {"notes": ["Within 1.5 eV of the Fermi level the density of states, per eV and atom and averaged over about 0.1 eV, is highest (2.16) at −1.30 eV. Within 1.5 eV of the Fermi level it is lowest (0.17) at the upper end of that range."]}, "run_times": {"this_property": ["Our DFT code, r²SCAN single point with density of states (10 atoms, 280 k-points, 2,100-point k-mesh for the density of states): 39 s on 16 vCPUs (AMD EPYC)."]}}